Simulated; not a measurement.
{"material": "amorphous As₄₉Te₃₀Se₂₁", "family": "selector and phase-change alloys", "design": {"base": "As", "second": "Te", "second_percent": 30, "third": "Se", "third_percent": 21, "fourth": null, "fourth_percent": 0}, "nominal_atomic_percent": {"As": 49.0, "Se": 21.0, "Te": 30.0}, "method": "One cell of this glass, which learned potentials quenched from the melt and DFT then relaxed. One cell's values scatter about the glass's. The melts were cooled under a load, which was chosen to bring six trial glasses near their measured densities. So fast a quench leaves more disorder than a real glass has, and the composition may really crystallise or unmix. VASP then calculated the cells in r²SCAN+rVV10 at one k-point, without spin. A cell counts as relaxed if no force is over 0.15 eV/Å. A learned potential proposes how the ions follow a strain or a field, and directions in which it slides are pinned. That can leave one cell's modulus a fifth too high. The moduli are Voigt's averages, an upper bound. Neighbours are counted within 0.4 Å of the sum of their covalent radii but not across four-membered rings, and their means are over the atoms. The mean bond length averages each kind of bond's median. The formation energy is from the elements' crystals and molecules, whose runs had their own cutoff and k-meshes, with no correction. The electrons' responses are plain r²SCAN's. The spectrum is of independent electrons on a finer mesh, with the empty bands raised by HSE06's shift. Tauc's line is fitted where α is 100,000 to 400,000 per cm. The index is at 1550 nm, from that spectrum alone. The index leaves out the defects' absorption, below the Tauc gap or under 0.25 eV in r²SCAN. A nearly gapless cell's index can be a fifth from the others'.", "check_against_measurements": {"summary": "Against measurements on chalcogenide films and glasses, this method's mean error, and its root-mean-square error in a change, were: density 3% low and 4% (32 cases, and 1 with no value); Young's modulus 14% low and 20% (32 cases); index 7% high and 11% (18 cases); dielectric constant κ 4% high and 24% (8 cases, and 2 with no value); Tauc gap 22% low and 29% (27 cases). Over amorphous materials of all sorts, they were 1% high and 2% for 50 bond lengths, and 1% high and 13% for 53 coordination numbers. Between like materials the Tauc gap did no better than predicting no change. There were too few cases to judge dielectric constant κ. No formation energy or thermal conductivity was compared.", "properties": {"density": {"bar": "met", "least_change_taken_as_resolved": "10%"}, "Young's modulus": {"bar": "missed, with an error in a change of 20%, against a bar of 13% and 44% for predicting no change", "least_change_taken_as_resolved": "22%"}, "refractive index": {"bar": "missed, with an error in a change of 11%, against a bar of 3.5% and 22% for predicting no change", "least_change_taken_as_resolved": "13%"}, "mean bond length": {"bar": "missed, with an error in a change of 2.7% among films, against a bar of 2% and 22% for predicting no change", "least_change_taken_as_resolved": "4%"}, "mean coordination number": {"bar": "missed, with an error in a change of 13% (15% among films), against a bar of 10% and 69% for predicting no change", "least_change_taken_as_resolved": "17%"}}, "failed": {"Tauc gap, between like materials": "an error in a change of 29%, against a bar of 9% and 24% for predicting no change"}}, "atoms_in_the_cell": {"As": 50, "Se": 21, "Te": 30}, "density_g_per_cm3": 5.022, "youngs_modulus_gpa": 19.468, "mean_coordination": 2.554, "mean_bond_length_angstrom": 2.564, "formation_energy_ev_per_atom": 0.069, "bulk_modulus_gpa": 17.028, "shear_modulus_gpa": 7.433, "failures": [], "structure_from_the_learned_potential": {"cubic_cell_side_angstrom": 14.44, "positions_angstrom": {"As": [[12.853, 7.069, 11.52], [13.203, 7.56, 6.078], [8.922, 4.412, 2.048], [6.414, 9.595, 7.347], [13.677, 6.763, 8.391], [13.406, 5.226, 5.201], [9.285, 2.356, 11.724], [2.5, 2.371, 9.046], [9.334, 9.603, 3.051], [4.553, 6.258, 12.692], [9.595, 8.071, 6.307], [10.751, 11.108, 5.915], [6.525, 11.583, 13.98], [5.075, 4.556, 1.041], [10.082, 4.617, 5.561], [8.922, 11.49, 0.139], [11.299, 1.234, 10.684], [13.061, 1.12, 1.887], [8.54, 6.062, 12.589], [6.452, 4.925, 11.819], [13.433, 0.484, 5.508], [13.898, 12.905, 12.023], [7.191, 7.748, 5.899], [3.526, 0.469, 10.261], [5.806, 8.04, 13.865], [10.266, 6.098, 7.554], [12.251, 11.965, 10.438], [14.173, 13.49, 1.171], [1.204, 8.01, 9.137], [11.858, 14.178, 3.77], [7.26, 11.721, 10.522], [2.842, 1.648, 6.692], [0.866, 10.797, 11.911], [8.274, 5.395, 8.863], [0.803, 7.916, 3.016], [0.387, 5.468, 3.208], [13.043, 13.147, 8.395], [4.594, 1.472, 2.933], [12.371, 1.408, 12.947], [4.893, 9.743, 4.404], [7.803, 3.674, 5.95], [1.84, 11.037, 8.283], [11.736, 6.467, 2.963], [4.15, 0.872, 13.86], [10.392, 13.441, 11.146], [5.5, 12.482, 1.573], [9.414, 6.143, 3.742], [0.915, 7.298, 11.495], [4.767, 3.454, 8.983], [2.921, 6.228, 9.106]], "Se": [[2.547, 1.554, 12.239], [8.21, 1.512, 4.925], [0.943, 13.235, 9.051], [10.094, 4.607, 11.347], [5.894, 3.513, 3.033], [5.731, 1.437, 9.911], [12.432, 8.475, 9.589], [4.706, 3.179, 6.578], [11.975, 2.109, 6.542], [3.077, 2.182, 1.153], [6.451, 11.254, 5.609], [1.659, 5.075, 10.811], [9.54, 10.015, 7.764], [10.178, 1.918, 13.917], [3.846, 11.162, 9.437], [10.291, 13.354, 6.14], [8.757, 9.161, 0.723], [8.345, 3.049, 8.205], [6.406, 6.159, 7.527], [6.36, 0.317, 1.71], [0.855, 8.528, 5.34]], "Te": [[6.559, 3.142, 13.75], [4.351, 7.876, 10.654], [8.27, 7.881, 10.682], [12.359, 8.823, 13.419], [9.033, 12.192, 2.742], [13.619, 12.178, 3.392], [3.381, 7.298, 2.669], [11.305, 4.976, 0.8], [13.249, 11.0, 6.873], [9.218, 10.31, 11.713], [12.259, 12.572, 14.07], [11.948, 9.09, 2.776], [0.949, 4.329, 6.773], [6.718, 6.635, 1.476], [13.558, 2.759, 8.396], [0.462, 9.581, 14.213], [2.677, 4.842, 4.291], [3.922, 8.783, 6.657], [13.459, 3.633, 12.085], [6.763, 13.588, 12.334], [14.361, 4.685, 0.004], [3.83, 9.33, 0.612], [2.904, 11.324, 3.689], [0.388, 1.806, 3.68], [9.912, 2.155, 3.129], [8.832, 13.247, 9.032], [2.179, 12.636, 6.019], [4.451, 13.985, 6.823], [3.107, 12.984, 0.448], [3.281, 11.835, 12.087]]}}, "structure_relaxed_by_dft": {"cubic_cell_side_angstrom": 14.506, "positions_angstrom": {"As": [[12.831, 7.096, 11.428], [13.237, 7.498, 6.058], [9.16, 4.186, 2.003], [6.414, 9.637, 7.41], [13.706, 6.787, 8.379], [13.482, 5.15, 5.218], [9.288, 2.428, 11.836], [2.487, 2.357, 9.117], [9.263, 9.539, 2.988], [4.507, 6.321, 12.815], [9.6, 8.135, 6.199], [10.884, 11.185, 6.007], [6.402, 11.671, 14.089], [5.228, 4.624, 1.014], [10.155, 4.581, 5.573], [8.823, 11.58, 0.117], [11.259, 1.327, 10.639], [12.947, 1.084, 1.978], [8.484, 6.215, 12.61], [6.42, 5.057, 11.844], [13.603, 0.565, 5.63], [13.925, 12.809, 12.051], [7.16, 7.813, 5.897], [3.626, 0.544, 10.409], [5.723, 8.182, 13.967], [10.312, 6.182, 7.475], [12.23, 12.017, 10.406], [14.115, 13.559, 1.165], [1.168, 8.06, 9.087], [11.974, 14.23, 3.97], [7.237, 11.716, 10.703], [2.864, 1.568, 6.771], [0.829, 10.691, 11.927], [8.367, 5.506, 8.876], [0.78, 7.96, 3.08], [0.414, 5.477, 3.248], [13.185, 13.193, 8.416], [5.081, 1.562, 2.973], [12.417, 1.34, 12.861], [4.837, 9.754, 4.422], [7.875, 3.692, 6.042], [1.989, 11.037, 8.2], [11.685, 6.516, 2.992], [4.328, 0.937, 13.95], [10.417, 13.536, 11.139], [5.461, 12.654, 1.641], [9.349, 6.015, 3.712], [0.845, 7.329, 11.444], [4.736, 3.502, 8.977], [2.932, 6.262, 9.151]], "Se": [[2.75, 1.769, 12.351], [8.142, 1.542, 4.894], [1.009, 13.123, 9.181], [10.054, 4.699, 11.419], [6.311, 3.699, 2.954], [5.802, 1.472, 9.818], [12.539, 8.607, 9.551], [4.637, 3.207, 6.57], [12.043, 2.124, 6.602], [3.401, 2.235, 1.304], [6.374, 11.291, 5.654], [1.6, 5.079, 10.78], [9.572, 9.984, 7.75], [10.326, 1.946, 13.977], [3.942, 11.143, 9.52], [10.501, 13.425, 6.436], [8.841, 9.219, 0.603], [8.499, 3.13, 8.305], [6.468, 6.158, 7.491], [6.599, 0.321, 1.56], [0.83, 8.493, 5.431]], "Te": [[6.693, 3.257, 13.736], [4.302, 7.934, 10.777], [8.362, 7.996, 10.677], [12.418, 8.723, 13.465], [9.018, 12.116, 2.809], [13.655, 12.215, 3.364], [3.368, 7.385, 2.707], [11.323, 5.26, 0.648], [13.405, 11.014, 6.937], [9.219, 10.396, 11.947], [12.295, 12.497, 14.09], [11.904, 9.111, 2.821], [0.931, 4.349, 6.85], [6.694, 6.818, 1.48], [13.476, 2.97, 8.502], [0.495, 9.48, 14.245], [2.724, 4.837, 4.292], [3.951, 8.806, 6.749], [13.496, 3.656, 12.253], [6.794, 13.66, 12.404], [14.058, 4.399, 0.336], [3.793, 9.552, 0.692], [2.776, 11.241, 3.731], [0.33, 1.827, 3.627], [10.044, 1.897, 3.186], [8.847, 13.121, 9.072], [2.294, 12.758, 6.02], [4.58, 14.057, 6.885], [3.135, 13.213, 0.408], [3.186, 11.891, 12.073]]}}, "run_times": ["melt and quench on a learned NEP in LAMMPS, and an anneal on PET-MAD-S 1.6, 6 runs (99 to 101 atoms): 1,044 to 1,254 s each on 4 vCPUs (AMD EPYC).", "r²SCAN+rVV10 relaxation in VASP, 6 runs (99 to 101 atoms): 535 to 1,457 s each on 16 vCPUs (AMD EPYC, Intel Xeon).", "r²SCAN response to a field in VASP, 4 runs (99 to 101 atoms): 1,092 to 4,488 s each on 16 vCPUs (Intel Xeon).", "r²SCAN+rVV10 force constants in VASP, 3 runs (99 to 101 atoms): 426 to 686 s each on 16 vCPUs (AMD EPYC, Intel Xeon).", "r²SCAN+rVV10 elastic constants in VASP, 6 runs (99 to 101 atoms): 634 to 1,040 s each on 16 vCPUs (AMD EPYC, Intel Xeon).", "HSE06 levels in VASP, 4 runs (99 to 101 atoms): 149 to 290 s each on 16 vCPUs (AMD EPYC, Intel Xeon).", "r²SCAN optical spectrum in VASP, 4 runs (99 to 101 atoms): 434 to 657 s each on 16 vCPUs (AMD EPYC, Intel Xeon)."]}